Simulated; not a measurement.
{"formula": "EuBi2O4Cl", "space_group": "P4/mmm", "property": "lattice thermal conductivity", "of": {"temperature_K": 300}, "method": {"name": "the phonons' Boltzmann equation with three-phonon, four-phonon and isotope scattering but none by spins, and wave-like tunnelling between branches, on forces from r²SCAN", "program": "The DFT code, phono3py 4.13 and FourPhonon 1.3, with our own scripts for the force constants", "known_error": "In our test of r²SCAN near 300 K on 44 crystals that are bonded in three dimensions, it lay typically 13% above single crystals' measured values and 50% above polycrystals', and one in ten was off by a factor of 2. None of those was a metal or a magnet, or held hydrogen."}, "notes": ["The conductivity is a mean over directions, for the perfect lattice as it is at 0 K, whether or not that survives to this temperature.", "The force constants were fitted to the forces in 48 randomly displaced supercells, with Born charges found by perturbation theory with PBEsol+U, on the crystal as relaxed in that, with a U of 8.8 eV on Eu.", "The strongest bonds set the cubic forces' share, which says little of a loosely held atom.", "The carriers' medians are weighted by the heat that each mode carries, and that of the free path needn't be the product of the other two. These medians follow whichever modes still carry the heat, so more scattering can raise them.", "The carriers' speed along a direction is only its part that way, and the figures that name no direction are of the mean.", "Branches are counted from the lowest at each wavevector.", "The phonons' mesh has 1,575 wavevectors, and a listed mode's share of the heat is that of all its equivalent wavevectors together. The modes nearest Γ also stand for the longer waves that the mesh misses, so their shares, and those of the lowest frequencies, depend on the mesh.", "Tunnelling between branches is in the conductivity, and is left out of the shares of the heat and of the medians.", "The heat capacity and the diffusivity too are the vibrations' alone.", "Wavevectors q are in the reciprocal axes of the conventional cell.", "The vibrations are calculated without spin–orbit coupling, which can shift them with such heavy atoms.", "The remaining notes are on the crystal's structure and ground state.", "r²SCAN puts Eu's filled 4f levels too high, which narrows the gap of a compound of divalent Eu or closes it, and its volume can be 5% too small. It also binds trivalent Eu too weakly, by about 0.6 eV for each Eu atom beyond its usual error, in our test against measurement.", "Beside the open 4f shell of trivalent Ce, Eu or Yb, the gap in r²SCAN usually opens at the 4f levels, and was 4 to 8 times too narrow in our tests on five oxides.", "r²SCAN can choose the wrong magnetic order, or give one to a crystal that really has none."], "caution": "Some of these results are doubtful; see the notes after them.", "values": {"conductivity_W_per_m_K": 7.2, "conductivity_by_axis_W_per_m_K": {"a": 10, "b": 10, "c": 1.3}, "isotopically_pure_conductivity_W_per_m_K": 7.3, "conductivity_in_100_nm_grains_W_per_m_K": 5.5, "conductivity_by_axis_within_one_100_nm_grain_W_per_m_K": {"a": 7.8, "b": 7.8, "c": 0.94}, "frequency_below_which_heat_is_carried_in_100_nm_grains_cm-1": {"50%": 74, "90%": 325}, "percent_of_heat_by_the_lowest_three_branches_in_100_nm_grains": 58, "lattice_thermal_diffusivity_mm2_per_s": 3.5, "isochoric_heat_capacity_MJ_per_m3_K": 2.09, "heat_carriers": {"median_free_path_nm": 27, "median_speed_km_per_s": 2.2, "median_lifetime_ps": 13, "percent_of_heat_capacity_that_carries_half_the_heat": 3.8}, "heat_carriers_along_the_best_direction": {"median_speed_km_per_s": 1.9, "median_lifetime_ps": 13, "percent_of_heat_capacity_that_carries_half_the_heat": 2.5}, "heat_carriers_along_the_worst_direction": {"median_speed_km_per_s": 1.0, "median_lifetime_ps": 25, "percent_of_heat_capacity_that_carries_half_the_heat": 0.44}, "frequency_below_which_heat_is_carried_cm-1": {"50%": 64, "90%": 310}, "percent_of_heat_by_frequency_cm-1": {"0 to 50": 35, "50 to 100": 41, "100 to 150": 8, "150 to 200": 2, "200 to 250": 0, "250 to 300": 3, "300 to 350": 6, "350 to 400": 3, "over 400": 2}, "percent_of_heat_by_branch": {"1": 22, "2": 25, "3": 19, "4": 7, "5": 5, "6": 1, "7 to 24": 22}, "modes_that_carry_the_most_heat": [{"branch": 3, "at": "q = (1/15, 1/15, 1/7)", "equivalent_wavevectors": 8, "frequency_cm-1": 41, "speed_km_per_s": 4.4, "lifetime_ps": 28, "percent_of_heat": 1.7}, {"branch": 3, "at": "q = (1/15, 1/15, 0)", "equivalent_wavevectors": 4, "frequency_cm-1": 41, "speed_km_per_s": 4.7, "lifetime_ps": 38, "percent_of_heat": 1.5}, {"branch": 3, "at": "q = (1/15, 0, 0)", "equivalent_wavevectors": 4, "frequency_cm-1": 26, "speed_km_per_s": 4.5, "lifetime_ps": 34, "percent_of_heat": 1.4}, {"branch": 2, "at": "q = (2/15, 1/15, 1/7)", "equivalent_wavevectors": 16, "frequency_cm-1": 32, "speed_km_per_s": 2.6, "lifetime_ps": 36, "percent_of_heat": 1.3}, {"branch": 2, "at": "q = (1/15, 0, 0)", "equivalent_wavevectors": 4, "frequency_cm-1": 18, "speed_km_per_s": 3.0, "lifetime_ps": 63, "percent_of_heat": 1.2}, {"branch": 3, "at": "q = (1/15, 0, 1/7)", "equivalent_wavevectors": 8, "frequency_cm-1": 28, "speed_km_per_s": 3.9, "lifetime_ps": 23, "percent_of_heat": 1.2}, {"branch": 2, "at": "q = (1/15, 0, 1/7)", "equivalent_wavevectors": 8, "frequency_cm-1": 20, "speed_km_per_s": 2.8, "lifetime_ps": 41, "percent_of_heat": 1.1}, {"branch": 3, "at": "q = (2/15, 1/15, 1/7)", "equivalent_wavevectors": 16, "frequency_cm-1": 59, "speed_km_per_s": 3.5, "lifetime_ps": 16, "percent_of_heat": 1.0}], "heat_capacity_weighted_anharmonic_linewidth_percent_of_frequency": 2.5, "cubic_forces_at_classical_thermal_displacements_percent_of_harmonic": 15, "four_phonon_percent_of_heat_carrying_phonons_scattering": 10, "tunnelling_percent_of_conductivity": 3}, "structure": {"cell": {"a": 3.891, "c": 9.032}, "sites": [["Eu", "1a", 0, 0, 0], ["Bi", "2h", 0.5, 0.5, 0.2794], ["O", "4i", 0, 0.5, 0.1583], ["Cl", "1b", 0, 0, 0.5]], "relaxed_in": "r²SCAN", "starting_structure": "a measured one from the Crystallography Open Database"}, "ground_state": {"method": "r²SCAN", "program": "dft", "energy_above_hull_meV_per_atom": 0, "magnetic_order": "antiferromagnetic"}, "notes_on_the_results": {"notes": ["The forces are those of the antiferromagnetic state that was calculated, at 0 K. Its spins then have less symmetry than the crystal, so the fit averages the force constants over their domains, and misses the harmonic forces by 2.8%. Heat that the spins carry is left out, and so is their scattering of phonons. That scattering would lower the lattice's part, above all where the spins are disordered. In our test at 300 K, MnF₂, MnO and MnTe, and NiO and Fe₂O₃ with a U, came out at 0.7 to 1.4 times their measured conductivities, but Cr₂O₃ at 3.4 times.", "The conductivity would be 16% higher without four-phonon scattering, and unchanged in the relaxation-time approximation.", "Our own correction for the longest sound waves, which phono3py's mesh samples poorly, gives 4% of the conductivity.", "The grains' walls are taken to scatter every phonon. The conductivity in grains includes 0.22 W/(m K) of tunnelling, which was calculated again with the walls' scattering added to the modes' widths. The values by axis within one grain include tunnelling.", "Tunnelling isn't calculated again for the mean values without four-phonon scattering and with one isotope of each element, but is held at 0.22 W/(m K).", "By the fitted force constants, the lowest optical mode at Γ is 56 cm⁻¹, moving the atoms mostly perpendicular to c, with 96% of its kinetic energy on Bi; and the lowest mode of the waves that double the cell, at Z, is 22 cm⁻¹, moving the atoms mostly perpendicular to c, with 67% of its kinetic energy on Bi and 23% on Eu. Under 40 cm⁻¹ the fit can be off by tens of cm⁻¹, and can hide a weak instability. A mode can be low because its atoms are heavy, so these shares needn't show which atom is held most loosely.", "A separate calculation of its harmonic spectrum, by frozen waves, found no imaginary mode at its own wavevectors.", "The remaining notes are on the crystal's structure and ground state.", "Its Eu has a moment of about 6 μB, which marks it as trivalent, or nearly so. The real trivalent ion has no moment in its ground state, since its orbital moment, which is left out here, cancels its spin. r²SCAN also puts its one empty majority-spin 4f level at or just above the Fermi level, which closes any real gap or makes it far too narrow."]}, "run_times": {"this_property": ["Drawing of randomly displaced supercells: 2 s on 4 vCPUs (AMD EPYC).", "r²SCAN single point, 52 runs (spin-polarised): from 19 s (48 atoms, 2×2×2 k-mesh) to 1.9 min (80 atoms, 18 k-points) on 16 vCPUs (AMD EPYC), summing to 39 min.", "PBEsol+U single point, 4 runs (16 atoms, spin-polarised): from 8 s (24 k-points, light settings) to 13 s (32 k-points) on 4 vCPUs (AMD EPYC), summing to 39 s.", "PBEsol+U search for the lowest filling of the orbitals, 2 runs (16 atoms, 12 k-points, spin-polarised, light settings): 7 to 26 s each on 4 vCPUs (AMD EPYC).", "PBEsol+U relaxation (16 atoms, 32 k-points, spin-polarised, 7 steps): 24 s on 4 vCPUs (AMD EPYC).", "PBEsol+U relaxation (16 atoms, 150 k-points, spin-polarised, 2 steps): 14 s on 16 vCPUs (AMD EPYC).", "PBEsol+U single point with band energies, 2 runs (16 atoms, 150 k-points, spin-polarised): 11 s (bands at 16 k-points) and 16 s (bands at 65 k-points) on 16 vCPUs (AMD EPYC).", "PBEsol+U DFPT permittivity and Born charges with their ground state (16 atoms, 80 k-points, further k-points of its own for the field's response, spin-polarised): 1.7 min on 16 vCPUs (AMD EPYC).", "phono3py and FourPhonon, phonon Boltzmann transport with three-phonon scattering and randomly sampled four-phonon processes, after a fit of force constants to given forces (8 atoms, 1,575 three-phonon q-points): 3.4 min on 16 vCPUs (Intel Xeon).", "Together these used 12 vCPU-hours."]}}